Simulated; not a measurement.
{"formula": "Rb2Te3", "space_group": "Pnma", "property": "point defect", "of": {"defect": "Te vacancy", "site": ["Te", "4c", 0.2413, 0.25, 0.7822]}, "method": {"name": "DD-RSH-CAM supercell at one k-point, with the atoms held where r²SCAN+rVV10 left them after a search in PBEsol, and corrected for its size", "program": "VASP 6.6.1, with our DFT code for the band gap and the permittivities, and pydefect 0.10.1 for the correction", "known_error": "Seven anion vacancies' levels were 0.2 eV from measured ones on average."}, "notes": ["Charges from +2 to −2 were calculated, in a supercell of 60 atoms whose images lie 10.6 Å apart. There, at one mean-value k-point, away from Γ, VASP relaxed 17 defect structures with PBEsol, and then, with r²SCAN+rVV10, the best at each charge that the defect held. A relaxation stops, often at its first step in the second functional, once it is predicted to gain under 4 meV more in the first or 8 meV in the second, and that gain is counted. One that runs out of steps may have up to 50 meV left. The size correction (after Kumagai and Oba) uses a static permittivity of 5.3 to 17.6 by axis. Of three sites it is on the one that is lowest at a charge of 0, by 0.08 and 0.27 eV in PBEsol. Its other charges were started only there, and on another site its levels may differ.", "VASP then ran DD-RSH-CAM on three of the defect's structures and on the perfect cell, with the atoms held. Those are the states that were stable in r²SCAN or might become so, and the hybrid hasn't tested any other charge. The valence-band top is the perfect cell's highest level, moved by r²SCAN's step from its k-point to the true top, and the gap of 1.6 eV is DD-RSH-CAM's by our DFT code. These values leave out spin–orbit coupling, which hardly changes the ground state's gap. DD-RSH-CAM's share of exact exchange falls from 100% at short range to 13% at long range, which is the inverse of the crystal's electronic permittivity, and is half way between at 0.4 Å.", "The remaining notes are on the crystal's structure and ground state.", "Without spin–orbit coupling, a narrow gap in r²SCAN+rVV10 of a compound of Sb, Te, Hg or Tl can be too wide as well as too narrow."], "structure": {"cell": {"a": 16.203, "b": 10.618, "c": 4.646}, "sites": [["Rb", "8d", 0.1234, 0.0314, 0.2188], ["Te", "4c", 0.0139, 0.25, 0.7024], ["Te", "4c", 0.2413, 0.25, 0.7822], ["Te", "4c", 0.376, 0.25, 0.1744]], "relaxed_in": "r²SCAN+rVV10", "starting_structure": "a measured one from the Crystallography Open Database"}, "values": {"host_band_gap_eV": 1.63, "stable_charges": [0, -2], "transition_levels": [{"charges": "0/-2", "above_valence_band_eV": 1.26, "below_conduction_band_eV": 0.37}]}, "ground_state": {"method": "r²SCAN+rVV10", "program": "our DFT code", "energy_above_hull_meV_per_atom": 0, "magnetic_order": "none"}, "notes_on_the_results": {"notes": ["As the Fermi level rises through the gap, the defect's charge goes from 0 to −2. (0/−2) lies 1.26 eV above the valence-band top and 0.37 eV below the conduction-band bottom. It takes more than one electron at once (negative U), and there the charge −1 lies 0.17 eV higher. No positive state was found to be stable in the gap.", "Counting from the valence-band top, the study from r²SCAN+rVV10's energies, in HSE06's gap of 1.4 eV, has (0/−2) at 0.97 eV. That puts (0/−2) 0.41 eV below HSE06's conduction-band bottom.", "At a charge of 0, its nearest Te (at first 2.84 Å away) moves about 0.2 Å inwards. At a charge of −2, one Te atom nearby moves 3.0 Å, into the empty site (so that the vacancy is then on that atom's site), and then has 1 Te at 3.02 Å and 4 Rb at 3.62 to 3.67 Å.", "At a charge of −2 the vacancy has moved from the site that is named to a neighbouring one, which may be of another kind. Only the nearest neighbours are listed, so longer bonds may be left out."]}, "run_times": {"this_property": ["Our DFT code, r²SCAN DFPT permittivity and Born charges with their ground state (20 atoms, 36 k-points, further k-points of its own for the field's response): 5.0 min on 16 vCPUs (AMD EPYC).", "Our DFT code, RPA@r²SCAN dielectric matrix at one q-point with its ground state (20 atoms, 2 k-points, 3,334 empty bands, 100 eV screening cutoff): 7.0 min on 16 vCPUs (Intel Xeon).", "Our DFT code, DD-RSH-CAM single point (20 atoms, 10 k-points): 94 s on 32 vCPUs (AMD EPYC).", "Our DFT code, DD-RSH-CAM's screened stand-in single point with band energies (20 atoms, 10 k-points, bands at 4 k-points): 3.2 min on 32 vCPUs (Intel Xeon).", "Our DFT code, r²SCAN single point, 2 runs (20 atoms): 14 s (16 k-points) and 23 s (48 k-points) on 4 vCPUs.", "Our DFT code, r²SCAN single point with band energies, 4 runs (20 atoms, 36 k-points): from 42 s (bands at 4 k-points) to 93 s (bands at 19 k-points) on 4 vCPUs, summing to 5.1 min.", "Our DFT code, HSE06 single point with band energies (20 atoms, 10 k-points, bands at 4 k-points): 2.5 min on 32 vCPUs (Intel Xeon).", "Our DFT code, r²SCAN single point with band energies (20 atoms, 30 k-points, bands at 4 k-points): 60 s on 4 vCPUs (Intel Xeon).", "Our DFT code, r²SCAN DFPT Γ-point phonons, permittivity and Born charges with their ground state (20 atoms, 36 k-points, 108-point k-mesh for the density and further k-points of its own for the field's response): 11 min on 16 vCPUs (Intel Xeon).", "pydefect, finite-size charge corrections, 15 runs: 2 to 4 s each on 4 vCPUs (AMD EPYC), summing to 45 s.", "Its runs, timed or not, include those on the perfect crystal, and the semilocal search for the defect's structures."]}}